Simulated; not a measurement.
{"formula": "Ba2Pt3O8", "space_group": "R-3m", "property": "band gap under pressure", "method": {"name": "r²SCAN, from cells of slightly less and more volume with the shape and atoms relaxed, at 0 K", "program": "dft", "known_error": "In our tests of r²SCAN on nine mostly stiff crystals without moments, the gap's dE/d ln V was on average 1.0 eV from the measured one and its dE/dP 7 meV per GPa, though a soft crystal's error per GPa can be many times that."}, "notes": ["The slopes leave out spin–orbit coupling, which can change them."], "caution": "Some of these results are doubtful; see the notes after them.", "values": {"gap_slope_with_pressure_meV_per_GPa": -8.9, "gap_slope_with_log_volume_eV": 1.03, "least_direct_gap_slope_with_log_volume_eV": 0.43, "hydrostatic_bulk_modulus_GPa": 116}, "structure": {"cell": {"a": 6.393, "c": 17.169}, "sites": [["Ba", "6c", 0, 0, 0.3576], ["Pt", "9d", 0.5, 0, 0.5], ["O", "6c", 0, 0, 0.112], ["O", "18h", 0.1458, 0.8542, 0.2274]], "relaxed_in": "r²SCAN", "starting_structure": "a calculated one, made by putting other elements into a structure from the Materials Project or the Crystallography Open Database and relaxing it with the learned potential PET-OMat"}, "ground_state": {"method": "r²SCAN", "program": "dft", "energy_above_hull_meV_per_atom": 60, "band_gap_eV": 0.56, "band_gap_with_spin_orbit_eV": 0.64, "magnetic_order": "none"}, "notes_on_the_results": {"notes": ["With 2% less and more volume (steps of 0.02 in ln V), and the shape and atoms relaxed, the pressure changes by +2.42 and −2.20 GPa, which is a bulk modulus of 116 GPa. Each 1% of volume changes a by 0.24% and c by 0.53%.", "The r²SCAN gap changes by −22 meV when squeezed and by +19 meV when stretched, so dE/d ln V is 1.03 eV and dE/dP is −8.9 meV per GPa.", "The least direct gap changes by −11 meV when squeezed and by +6 meV when stretched, so its dE/d ln V is 0.43 eV and its dE/dP is −3.7 meV per GPa. The two sides differ, so that slope is rough.", "A slope of under 1 eV in the volume is within the method's error, so even its sign is unsure.", "The remaining notes are on the crystal's structure and ground state.", "Another structure of this formula, one from Alexandria in space group C2/m, lies 25 meV per atom below the crystal.", "In our tests on compounds of Rh, Ir, Pd, Pt or Au with oxygen or a halogen, so narrow a gap in r²SCAN was typically 45 to 65% narrower than HSE06's, which may itself be too wide."]}, "run_times": {"this_property": ["r²SCAN relaxation in a fixed cell, 5 runs (13 atoms, 6×6×6 k-mesh): from 8 s (1 step) to 13 s (4 steps) on 16 vCPUs (Intel Xeon), summing to 53 s.", "r²SCAN single point with band energies, 3 runs (13 atoms, 5×5×5 k-mesh): from 19 s to 20 s (both of those: bands at 29 k-points) on 4 vCPUs (Intel Xeon), summing to 59 s.", "Together these used 18 vCPU-minutes."]}}